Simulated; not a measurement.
{"formula": "CoRuF6", "space_group": "R-3", "property": "infrared spectrum", "method": {"name": "r²SCAN+U (U = 2.3 eV on Co), from the harmonic vibrations at Γ and the Born charges, with those charges from Berry phases, and with the electronic permittivity in HSE06", "program": "dft", "known_error": "In our tests of r²SCAN on 200 measured infrared and Raman lines of 41 crystals, half of the frequencies were within 1.6% and nine in ten within 7%, soft ones worst, but no intensity was compared with a measurement; none of those tests was on a magnet."}, "notes": ["In our tests HSE06's electronic permittivity was 5% below the measured one in MnO, and 7 to 25% below PBEsol+U's in four oxides.", "By symmetry, the optical modes are 3Ag + 3Eg, seen in Raman spectra alone; and 4Au + 4Eu, seen in infrared spectra alone.", "Only a few kinds of bond are examined in naming a mode's motion, so it may also stretch others.", "The magnetic order has less symmetry than the atoms, and the modes are averaged over its domains, so any splitting that it causes is left out.", "The lines are at their harmonic, transverse frequencies. Stability away from Γ wasn't calculated. Intensities are areas, averaged over directions and for a mole of the formula as it's written. A relative one has the largest as 100, and is null where symmetry forbids the line. Brackets give the direction of the field that is absorbed. Only the main shares of the kinetic energy are given.", "The remaining notes are on the crystal's structure and ground state.", "r²SCAN+U can choose the wrong magnetic order, or give one to a crystal that really has none."], "caution": "The crystal's structure or ground state is in some doubt; see the notes after the results.", "structure": {"cell": {"a": 5.019, "c": 13.707}, "sites": [["Co", "3a", 0, 0, 0], ["Ru", "3b", 0, 0, 0.5], ["F", "18f", 0.0125, 0.3645, 0.2487]], "relaxed_in": "r²SCAN+U (U = 2.3 eV on Co)", "starting_structure": "a calculated one, made by putting other elements into a structure from the Materials Project or the Crystallography Open Database and relaxing it with the learned potential PET-OMat"}, "values": {"infrared_active_lines": 8, "strongest_line_cm-1": 552, "its_intensity_km_per_mol": 1357, "total_intensity_km_per_mol": 2614, "highest_polar_longitudinal_frequency_cm-1": 673, "lines": [{"frequency_cm-1": 140, "symmetry": "Eg", "relative_intensity": null, "raman_active": true, "kinetic_energy": "F 100%"}, {"frequency_cm-1": 185, "symmetry": "Eu (⊥ c)", "relative_intensity": 6, "raman_active": false, "kinetic_energy": "F 84%, Co 16%"}, {"frequency_cm-1": 187, "symmetry": "Au (∥ c)", "relative_intensity": 8, "raman_active": false, "kinetic_energy": "Co 55%, F 43%"}, {"frequency_cm-1": 228, "symmetry": "Eu (⊥ c)", "relative_intensity": 4, "raman_active": false, "kinetic_energy": "Co 42%, F 33%, Ru 25%"}, {"frequency_cm-1": 229, "symmetry": "Ag", "relative_intensity": null, "raman_active": true, "kinetic_energy": "F 100%"}, {"frequency_cm-1": 253, "symmetry": "Ag", "relative_intensity": null, "raman_active": true, "kinetic_energy": "F 100%"}, {"frequency_cm-1": 259, "symmetry": "Au (∥ c)", "relative_intensity": 2, "raman_active": false, "kinetic_energy": "F 73%, Ru 26%"}, {"frequency_cm-1": 271, "symmetry": "Eg", "relative_intensity": null, "raman_active": true, "kinetic_energy": "F 100%"}, {"frequency_cm-1": 342, "symmetry": "Au (∥ c)", "relative_intensity": 5, "raman_active": false, "kinetic_energy": "F 70%, Co 22%", "motion": "stretches Co–F"}, {"frequency_cm-1": 360, "symmetry": "Eu (⊥ c)", "relative_intensity": 13, "raman_active": false, "kinetic_energy": "F 65%, Co 21%", "motion": "stretches Co–F"}, {"frequency_cm-1": 431, "symmetry": "Eg", "relative_intensity": null, "raman_active": true, "kinetic_energy": "F 100%", "motion": "stretches Ru–F"}, {"frequency_cm-1": 552, "symmetry": "Eu (⊥ c)", "relative_intensity": 100, "raman_active": false, "kinetic_energy": "F 76%, Ru 24%", "motion": "stretches Ru–F"}, {"frequency_cm-1": 558, "symmetry": "Au (∥ c)", "relative_intensity": 55, "raman_active": false, "kinetic_energy": "F 73%, Ru 27%", "motion": "stretches Ru–F"}, {"frequency_cm-1": 614, "symmetry": "Ag", "relative_intensity": null, "raman_active": true, "kinetic_energy": "F 100%", "motion": "stretches Ru–F and Co–F"}]}, "ground_state": {"method": "r²SCAN+U", "program": "dft", "energy_above_hull_meV_per_atom": 0, "magnetic_order": "antiferromagnetic"}, "notes_on_the_results": {"notes": ["The Born charges, as means over directions and each element's atoms, are 2.53 for Co, 4.14 for Ru and −1.11 for F. A line's dipole needn't follow from the mean Born charges, since their principal values run from −2.29 to −0.50 for F.", "The remaining notes are on the crystal's structure and ground state.", "In its magnetic order, a distortion strains the crystal by up to 0.5% and shifts atoms by up to 0.03 Å, which is averaged out in the structure that is given.", "The crystal has moments on Ru, which has no U, and in our tests on such compounds the gap in r²SCAN+U was typically a third of HSE06's.", "The ground state leaves out spin–orbit coupling, which is strong on Ru, and can change or remove the moments, and with them the order and any gap."]}, "run_times": {"this_property": ["r²SCAN+U finite-difference Γ-point phonons with their ground state (16 atoms, 200 k-points, spin-polarised): 14 min on 16 vCPUs (AMD EPYC).", "r²SCAN+U single point with Berry-phase polarisation, 25 runs (16 atoms, 280 k-points, spin-polarised): 29 to 95 s each on 16 vCPUs (AMD EPYC), summing to 31 min.", "HSE06 single point (16 atoms, 48 k-points, spin-polarised): 15 min on 16 vCPUs (AMD EPYC).", "HSE06 DFPT permittivity and Born charges with their ground state (16 atoms, 48 k-points, further k-points of its own for the field's response, spin-polarised): 7.0 min on 32 vCPUs (AMD EPYC).", "Together these used 20 vCPU-hours."]}}